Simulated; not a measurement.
{"formula": "CaLa2SbN", "space_group": "P4/mmm", "property": "Bader charges", "method": {"name": "r²SCAN+rVV10, with Bader's analysis of the density", "program": "our DFT code", "known_error": "In our tests on over 100 crystals, our DFT code's and VASP's mean charges of an element differed by 0.01 e in the median, and by about 0.3 e at most, in perchlorates, where our DFT code's match a calculation with all the electrons."}, "notes": ["A Bader charge is not an oxidation state: in a salt it's usually smaller, and in an alloy it also counts how the atoms share the space.", "Our own script averages the atoms' charges, and gives any maximum of the density on a bond between two like atoms of a non-metal or metalloid to those atoms.", "Electrons between the atoms, as in an electride, count as an atom's unless the density has a maximum there.", "The values leave out spin–orbit coupling."], "structure": {"cell": {"a": 5.048, "c": 4.889}, "sites": [["Ca", "1a", 0, 0, 0], ["La", "2e", 0, 0.5, 0.5], ["Sb", "1c", 0.5, 0.5, 0], ["N", "1b", 0, 0, 0.5]], "relaxed_in": "r²SCAN+rVV10", "starting_structure": "a calculated one from the Alexandria database"}, "values": {"mean_charges_e": {"Ca": 1.31, "La": 1.3, "Sb": -2.01, "N": -1.9}, "mean_basin_volumes_Å3": {"Ca": 14.6, "La": 24.1, "Sb": 45.7, "N": 16.0}}, "ground_state": {"method": "r²SCAN+rVV10", "program": "our DFT code", "energy_above_hull_meV_per_atom": 70, "magnetic_order": "none"}, "run_times": {"this_property": ["Our DFT code, r²SCAN+rVV10 single point with Bader charges (5 atoms, 686 k-points): 12 s on 4 vCPUs (AMD EPYC)."]}}